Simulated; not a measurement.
{"formula": "C10H16N2O3S4", "space_group": "C2/c", "property": "electric field gradients and quadrupole couplings", "method": {"name": "r²SCAN+rVV10", "program": "dft", "known_error": "In our tests on 74 crystals, 83 quadrupole couplings of various elements lay typically 10% from the measured ones, and within 25% four times in five, though small ones can be far off."}, "notes": ["The gradients are for atoms at rest. Vzz is the tensor's principal value of largest size. A coupling is the size of eQVzz/h, for the isotope's tabulated quadrupole moment Q (Stone, IAEA, INDC(NDS)-0833, 2021). A site's number counts its element's sites in the structure's order.", "Our tests had no ²H, and no ¹⁴N in a molecule. Where water or a CH₃, NH₃ or NH₄ group turns, a measured coupling is an average, and can be far smaller.", "The remaining notes are on the crystal's structure and ground state.", "In a crystal of molecules, the gap in r²SCAN+rVV10 was typically 35 to 45% narrower than by G₀W₀ in our tests."], "caution": "Some of these results are doubtful; see the notes after them.", "values": {"sites": {"C1": {"Vzz_1e21_V_per_m2": 1.33, "asymmetry": 0.43}, "C2": {"Vzz_1e21_V_per_m2": -2.54, "asymmetry": 0.49}, "C3": {"Vzz_1e21_V_per_m2": -1.4, "asymmetry": 0.2}, "C4": {"Vzz_1e21_V_per_m2": 1.79, "asymmetry": 0.99}, "C5": {"Vzz_1e21_V_per_m2": 1.33, "asymmetry": 0.27}, "H1": {"Vzz_1e21_V_per_m2": 2.38, "asymmetry": 0.3, "isotope": "2H", "quadrupole_coupling_size_MHz": 0.164, "highest_NQR_line_MHz": 0.135}, "H2": {"Vzz_1e21_V_per_m2": 3.1, "asymmetry": 0.11, "isotope": "2H", "quadrupole_coupling_size_MHz": 0.214, "highest_NQR_line_MHz": 0.166}, "H3": {"Vzz_1e21_V_per_m2": 2.76, "asymmetry": 0.02, "isotope": "2H", "quadrupole_coupling_size_MHz": 0.19, "highest_NQR_line_MHz": 0.144}, "H4": {"Vzz_1e21_V_per_m2": 2.74, "asymmetry": 0.03, "isotope": "2H", "quadrupole_coupling_size_MHz": 0.19, "highest_NQR_line_MHz": 0.144}, "H5": {"Vzz_1e21_V_per_m2": 2.73, "asymmetry": 0.04, "isotope": "2H", "quadrupole_coupling_size_MHz": 0.188, "highest_NQR_line_MHz": 0.143}, "H6": {"Vzz_1e21_V_per_m2": 2.74, "asymmetry": 0.05, "isotope": "2H", "quadrupole_coupling_size_MHz": 0.189, "highest_NQR_line_MHz": 0.144}, "H7": {"Vzz_1e21_V_per_m2": 2.79, "asymmetry": 0.03, "isotope": "2H", "quadrupole_coupling_size_MHz": 0.193, "highest_NQR_line_MHz": 0.146}, "H8": {"Vzz_1e21_V_per_m2": 2.74, "asymmetry": 0.04, "isotope": "2H", "quadrupole_coupling_size_MHz": 0.189, "highest_NQR_line_MHz": 0.144}, "O1": {"Vzz_1e21_V_per_m2": -11.5, "asymmetry": 0.86, "isotope": "17O", "quadrupole_coupling_size_MHz": 7.11, "highest_NQR_line_MHz": 1.92}, "O2": {"Vzz_1e21_V_per_m2": 25.1, "asymmetry": 0.73, "isotope": "17O", "quadrupole_coupling_size_MHz": 15.5, "highest_NQR_line_MHz": 4.3}, "N": {"Vzz_1e21_V_per_m2": -9.51, "asymmetry": 0.85, "Vzz_axis": "at 89° to its shortest bond (to C)", "isotope": "14N", "quadrupole_coupling_size_MHz": 4.7, "highest_NQR_line_MHz": 4.53}, "S1": {"Vzz_1e21_V_per_m2": 21.2, "asymmetry": 0.46, "isotope": "33S", "quadrupole_coupling_size_MHz": 35.6, "highest_NQR_line_MHz": 18.4}, "S2": {"Vzz_1e21_V_per_m2": 17.8, "asymmetry": 0.76, "isotope": "33S", "quadrupole_coupling_size_MHz": 29.8, "highest_NQR_line_MHz": 16.3}}}, "structure": {"cell": {"a": 24.985, "b": 3.951, "c": 14.796, "beta": 104.6}, "sites": [["C", "8f", 0.0712, 0.0185, 0], ["C", "8f", 0.1101, 0.1318, 0.0875], ["C", "8f", 0.1251, 0.3799, 0.2364], ["C", "8f", 0.1658, 0.0953, 0.1157], ["C", "8f", 0.2042, 0.0492, 0.5635], ["H", "8f", 0.0181, 0.2194, 0.1769], ["H", "8f", 0.0323, 0.1779, 0.7738], ["H", "8f", 0.0423, 0.1665, 0.5155], ["H", "8f", 0.0467, 0.229, 0.9632], ["H", "8f", 0.0935, 0.0999, 0.4539], ["H", "8f", 0.184, 0.0611, 0.489], ["H", "8f", 0.2175, 0.3047, 0.5874], ["H", "8f", 0.2416, 0.105, 0.073], ["O", "4e", 0, 0.9723, 0.25], ["O", "8f", 0.0344, 0.3741, 0.1365], ["N", "8f", 0.0891, 0.2892, 0.1555], ["S", "8f", 0.1114, 0.4255, 0.8284], ["S", "8f", 0.1898, 0.2517, 0.2289]], "relaxed_in": "r²SCAN+rVV10", "starting_structure": "a measured one from the Crystallography Open Database"}, "ground_state": {"method": "r²SCAN+rVV10", "program": "dft", "energy_above_hull_meV_per_atom": 243, "magnetic_order": "none"}, "notes_on_the_results": {"notes": ["By Löwdin's projections, N's p orbital along the axis of Vzz holds 1.50 electrons, and the two across it 1.08 each on average. These counts move charge from anions to cations, so they compare only between sites with like neighbours, and to about 0.03 electron. In our tests such counts followed large changes of a gradient, but not always those of about 10%.", "Where the asymmetry is near 1, Vzz's sign and axis say little.", "The remaining notes are on the crystal's structure and ground state.", "Its volume ends 9% smaller than in the measured structure from which it began. The calculation leaves out thermal and zero-point expansion."]}, "run_times": {"this_property": ["r²SCAN+rVV10 single point with electric field gradients (70 atoms, 60 k-points): 36 s on 16 vCPUs (Intel Xeon).", "r²SCAN+rVV10 single point (70 atoms, 60 k-points): 28 s on 16 vCPUs (Intel Xeon).", "Together these used 17 vCPU-minutes."]}}